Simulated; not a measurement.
{"formula": "Cs2PbF6", "space_group": "P-3m1", "property": "band gap", "method": {"name": "HSE06, without phonons or spin–orbit coupling, but for the values that name the coupling", "program": "dft"}, "notes": ["The change that spin–orbit coupling makes to the gap is from HSE06 made self-consistent with it."], "caution": "The crystal's structure or ground state is in some doubt; see the notes after the results.", "structure": {"cell": {"a": 6.429, "c": 5}, "sites": [["Cs", "2d", "1/3", "2/3", 0.2964], ["Pb", "1a", 0, 0, 0], ["F", "6i", 0.1569, 0.8431, 0.7743]], "relaxed_in": "r²SCAN", "starting_structure": "a calculated one, made by putting other elements into a structure from the Materials Project or the Crystallography Open Database and relaxing it with the learned potential PET-OMat"}, "values": {"band_gap_eV": 5.8, "gap_type": "direct", "valence_top_at": "Γ", "conduction_bottom_at": "Γ", "least_direct_gap_eV": 5.8, "band_gap_with_spin_orbit_eV": 5.77, "least_direct_gap_with_spin_orbit_eV": 5.77}, "ground_state": {"method": "r²SCAN", "program": "dft", "energy_above_hull_meV_per_atom": 0, "band_gap_eV": 4.52, "band_gap_with_spin_orbit_eV": 4.51, "magnetic_order": "none"}, "notes_on_the_results": {"notes": ["The remaining notes are on the crystal's structure and ground state.", "Learned potentials relaxed some other structures of this formula and put them higher, and DFT didn't calculate them, so one may still be lower."], "on_the_method": {"known_error": "In our tests on ten ionic halides to which it gave 4 to 6 eV, HSE06 was 1.1 to 2.6 eV narrower than the measured band gap."}}, "run_times": {"this_property": ["HSE06 single point with band energies, 2 runs (9 atoms, 36 k-points): 5 s (bands at 1 k-point) and 6 s (bands at 3 k-points) on 16 vCPUs (AMD EPYC).", "HSE06+SOC single point with band energies (9 atoms, 36 k-points, bands at 1 k-point): 39 s on 16 vCPUs (AMD EPYC).", "Together these used 13 vCPU-minutes."]}}